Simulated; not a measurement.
{"formula": "Sr8Ir2In", "space_group": "C2/m", "property": "magnetic ground state among collinear orders", "method": {"name": "r²SCAN", "program": "dft", "known_error": "On metals with no moment on V to Ni or in an f shell in our tests, it told rightly whether a magnet has a net moment or is an antiferromagnet in 4 of 7, gave moments to 7 of 18 that have no magnetic order, and made weak magnets' moments several times too large. Its competing phases and elements may have used any of our builds. Put on one zero, their energies agreed within 0.13 meV per atom in nine of ten, but about one magnetic run in fifty ended in another state."}, "notes": ["The moments are spins alone, and a site's is that within a sphere whose radius is about 0.4 of its atom's shortest bond.", "The values with spin–orbit coupling rest on a further run, with no atom moved and the spins started along c. All the others leave it out.", "The polarisation is averaged over about 0.1 eV."], "caution": "Some of these results are doubtful; see the notes after them.", "values": {"magnetic_order": "ferromagnetic", "kind_of_order_is_decided_in_this_method": false, "net_moment_μB_per_formula_unit": 0.75, "magnetisation_T": 0.022, "site_moments_μB": {"In": 0.06}, "spin_polarisation_at_fermi_level_percent": 0, "with_spin_orbit": {"net_spin_moment_μB_per_formula_unit": 0.93}, "without_it_on_the_same_k_points": {"net_spin_moment_μB_per_formula_unit": 1.1}, "list_of_orders": [{"order": "parallel spins", "energy_meV_per_magnetic_atom": 0}, {"order": "no moments", "energy_meV_per_magnetic_atom": 10.0}]}, "structure": {"cell": {"a": 9.65, "b": 14.065, "c": 6.038, "beta": 102.47}, "sites": [["Sr", "4g", 0, 0.2483, 0], ["Sr", "4i", 0.3818, 0, 0.2148], ["Sr", "8j", 0.1925, 0.1366, 0.5792], ["Ir", "4h", 0, 0.3152, 0.5], ["In", "2a", 0, 0, 0]], "relaxed_in": "r²SCAN", "starting_structure": "a calculated one from the Alexandria database"}, "ground_state": {"method": "r²SCAN", "program": "dft", "energy_above_hull_meV_per_atom": 84}, "notes_on_the_results": {"notes": ["By their coarse meshes of k-points, the list's energies can be several meV off.", "In a separate calculation of its elastic constants at 0 K, a strain lowered the structure's energy, so it came out mechanically unstable. These values are for it undistorted.", "The magnetic order is undecided, since no order with opposed spins was tried. The values are for parallel spins. DFT often gives a metal weak moments that the real one lacks, so this one's may not be real.", "This is the lowest state found from two collinear starts. The list's distances and energies, per In, are from rougher runs with fewer k-points, on the structure relaxed from parallel spins. With the two compared states relaxed and with the full k-points, the best other state lies 9.5 meV per In higher. Most of the moment lies outside the spheres of the atoms that count as magnetic, so these energies aren't couplings between those atoms' spins.", "Its states at the Fermi level have no value with spin–orbit coupling, since the ground state and the further runs with it and without it don't all have the same net moment, which may or may not be the coupling's doing."]}}